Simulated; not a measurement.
{"formula": "Sc2Rh3Si5", "space_group": "Ibam", "property": "optical response and colour of a metal", "method": {"name": "r²SCAN", "program": "dft", "known_error": "In our tests on 21 metals, its reflectance near 633 nm missed the measured one by 4 percentage points in the median, but by 19 to 28 in copper, TiN and AuAl₂, and in an earlier test by 38 in VN."}, "notes": ["The spectrum is that of independent particles, without local fields or spin–orbit coupling. The free electrons' damping isn't calculated, but taken as 0.1 eV. The transitions between bands are smeared by 0.1 eV, and their lifetimes, which would smooth peaks and dips, are left out.", "A reflectance is a flat surface's at normal incidence, and the colour is that of its mirror reflection in daylight. They and ε are means over polarisations. The film is free-standing and has that mean ε, and the sunlight is AM1.5G. The sphere is far smaller than the wavelength, and a value for a range is a mean over photon energy.", "The lowest plasmon is taken as the first energy at which ε₁ rises through zero with an ε₂ under 2, or under 5 if that zero is sharp. The strongest peak of energy loss can lie far higher. Over 8 eV ε₁ often grazes zero, so the plasmon can be many eV wide, and another zero could have counted. Its energy hasn't been tested against measurement."], "caution": "The crystal's structure or ground state is in some doubt; see the notes after the results.", "structure": {"cell": {"a": 9.748, "b": 11.349, "c": 5.584}, "sites": [["Sc", "8j", 0.2278, 0.3669, 0], ["Rh", "4a", 0, 0, 0.25], ["Rh", "8j", 0.1106, 0.6409, 0], ["Si", "4b", 0.5, 0, 0.25], ["Si", "8g", 0, 0.2204, 0.25], ["Si", "8j", 0.1605, 0.1037, 0]], "relaxed_in": "r²SCAN", "starting_structure": "a calculated one from the Alexandria database"}, "values": {"unscreened_plasma_energy_of_free_electrons_eV": 2.73, "least_unscreened_plasma_energy_over_polarisations_eV": 2.39, "polarisation_of_plasmon_and_onset": "along c", "lowest_plasmon_eV": 19.11, "interband_onset_eV": null, "reflectance_percent": {"450 nm": 45, "550 nm": 43, "633 nm": 45, "650 nm": 46}, "permittivity_at_633_nm": {"ε1": 4.0, "ε2": 15}, "interband_ε2": {"0.5 eV": 72, "0.75 eV": 40, "1 eV": 24, "1.25 eV": 20, "1.5 eV": 17, "2 eV": 15, "3 eV": 15, "5 eV": 9.7}, "colour_CIELAB": {"L*": 72, "a*": 2, "b*": -2, "C*": 2}, "sunlight_absorbed_by_an_opaque_piece_percent": 48, "daylight_through_a_10_nm_film_percent": 30, "width_of_hyperbolic_range_eV": 0.0, "absorption_of_a_small_sphere_in_water_um2_per_um3": {"400 to 700 nm": 13, "700 to 1350 nm": 6.9}, "mean_interband_ε2_from_800_to_2500_nm": 30}, "ground_state": {"method": "r²SCAN", "program": "dft", "energy_above_hull_meV_per_atom": 20, "magnetic_order": "none"}, "notes_on_the_results": {"notes": ["The free electrons' plasma energy is 2.73 eV (2.4 along a, 2.8 along b and 3.0 along c). The plasmon is given for light polarised along c, where the crystal conducts best. That polarisation's ε₁ first rises through zero at 1.75 eV, but with an ε₂ of 12 that is too damped to count as a plasmon. The lowest zero that is sharp, or has little loss, is the plasmon at 19.11 eV.", "For light polarised along c, the ε₂ of the transitions between bands is already over 1 at 0.3 eV, the lowest energy that is looked at, so no onset is given. A clear window, in which it stays under 1 just above the plasmon, is looked for only where the plasmon lies under 5 eV.", "At 633 nm, depending on the polarisation, it reflects 50% along a, 45% along b and 41% along c, a contrast of 9 points.", "The absorption of a small sphere of it in water has no strong, clear peak between 0.5 and 5 eV, but rises to 49 μm² per μm³ by 5 eV. The sphere's plasmon needs ε₁ near −3.5 and a small ε₂.", "From 4.51 eV to 5.80 eV, ε₁ is negative for one polarisation and positive for another, and that is the widest of several such stretches. But to count as hyperbolic it has to be larger in size than ε₂ in both, and no such range is 0.05 eV wide. Within that stretch it comes nearest at 5.28 eV, where ε is −0.43 + 8.8i along a, −0.93 + 9.2i along b and 1.4 + 8.6i along c.", "The remaining notes are on the crystal's structure and ground state.", "Another structure of this formula, one built by analogy with a form of Y₂Rh₃Si₅, in space group C2/c, lies 8 meV per atom below the crystal."]}, "run_times": {"this_property": ["r²SCAN single point with independent-particle optics (20 atoms, 256 k-points, 128-point k-mesh for the optics, 238 bands, k·p interpolation between the k-points): 67 s on 16 vCPUs (Intel Xeon)."]}}